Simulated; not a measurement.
{"formula": "MnPd", "space_group": "P4/mmm", "property": "phonon-limited electrical resistivity", "method": {"name": "Harmonic phonons and their coupling to each spin's electrons by linear response in PBEsol, without spin–orbit coupling, and then the Boltzmann equation with the spins held in the ground state's order, whose result our own script scales to the converged plasma energies", "program": "dft", "known_error": "It leaves out magnons and disorder of the spins, and in our tests it gave 0.24 to 0.79 times the measured resistivities of seven magnets that are ordered at 300 K, and Fe's current a polarisation of 21%, against 77% measured in a film (arXiv:2412.20531)."}, "notes": ["The mesh of phonons stands for a supercell 11 Å wide.", "The resistivity that is given without an axis is the inverse of the conductivity's mean over directions, any mean free path is a mean too, and each plasma energy a root mean square.", "Magnons and disorder of the spins are left out. They add to the resistivity and mix the two spins' currents, the more so the nearer the ordering temperature is, which isn't calculated here.", "A magnet's phonons are interpolated plainly, with no correction from the mesh for the Fermi surface, which can put λ a fifth or more off.", "These numbers are for spins that are held in order, which can itself make directions differ. If the real crystal orders only below 300 K, or not at all, then at 300 K its current isn't polarised, and any disordered moments may scatter more than the phonons do.", "It's in PBEsol since the DFT code's linear response in r²SCAN doesn't take magnets.", "The remaining notes are on the crystal's structure and ground state.", "r²SCAN can give a metal moments that are too large, or that the real one lacks, and can choose the wrong order.", "r²SCAN's large moments on Mn made several metals' volumes over 5% too large in our tests."], "caution": "Some of these results are doubtful; see the notes after them.", "values": {"resistivity_300K_microohm_cm": 12, "resistivity_by_axis_300K_microohm_cm": {"a": 12, "c": 14}, "current_weighted_mean_free_path_300K_nm": 43, "size_of_the_currents_spin_polarisation_percent": 0, "carriers_by_spin": {"each": {"plasma_energy_eV": 1.7, "states_at_fermi_level_per_eV_per_atom": 0.085, "electron_phonon_coupling_lambda": 0.048, "transport_electron_phonon_coupling": 0.065}}}, "structure": {"cell": {"a": 2.847, "c": 3.626}, "sites": [["Mn", "1a", 0, 0, 0], ["Pd", "1d", 0.5, 0.5, 0.5]], "relaxed_in": "r²SCAN", "starting_structure": "a measured one from the Crystallography Open Database"}, "measured": ["The measured Néel temperature is 780 K (quoted by Kumar et al., arXiv:2003.11569, 2020)."], "ground_state": {"method": "r²SCAN", "program": "dft", "energy_above_hull_meV_per_atom": 0, "magnetic_order": "antiferromagnetic"}, "notes_on_the_results": {"notes": ["The values aren't for the structure given, but for the one to which it relaxes again in PBEsol, where its volume is 5.8% smaller and its cell's proportions change by 5%. The moments within its atoms' spheres are 12% below the ground state's.", "The two spins conduct alike along every direction, so the current isn't polarised.", "Any mean free path isn't scaled to the converged plasma energies, and its convergence wasn't checked. With an eighth of the points on the mesh for the Fermi surface, the resistivity differs by up to 4%. For any spin that carries much of the current, the full mesh's density of states is within 3% of the converged one. The phonons' own mesh wasn't refined. The phonons were calculated directly at none of the wavevectors that would double the magnetic cell, so an instability there could be missed."]}, "run_times": {"this_property": ["PBEsol single point (4 atoms, 144 k-points, spin-polarised): 5 s on 4 vCPUs (AMD EPYC).", "PBEsol relaxation (4 atoms, 640 k-points, spin-polarised, 5 steps): 11 s on 4 vCPUs (AMD EPYC).", "PBEsol relaxation (4 atoms, 3,744 k-points, spin-polarised, 5 steps): 15 s on 16 vCPUs (AMD EPYC).", "PBEsol DFPT electron–phonon coupling with its ground state and Boltzmann resistivity (4 atoms, 9×9×9 k-mesh, 3×3×3 q-mesh, 22×22×22 fine k- and q-mesh, spin-polarised): 8.8 min on 60 vCPUs (Intel Xeon).", "Together these used 8.9 vCPU-hours."]}}